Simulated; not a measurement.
{"material": "amorphous Sb₃₉Ge₉Se₅₂", "family": "infrared chalcogenide glasses", "design": {"base": "Se", "second": "Sb", "second_percent": 39, "third": "Ge", "third_percent": 9, "fourth": null, "fourth_percent": 0}, "nominal_atomic_percent": {"Ge": 9.0, "Sb": 39.0, "Se": 52.0}, "method": "One cell of this glass, which learned potentials quenched from the melt and DFT then relaxed. One cell's values scatter about the glass's. The melts were cooled under a load, which was chosen to bring six trial glasses near their measured densities. So fast a quench leaves more disorder than a real glass has, and the composition may really crystallise or unmix. VASP then calculated the cells in r²SCAN+rVV10 at one k-point, without spin. A cell counts as relaxed if no force is over 0.15 eV/Å. A learned potential proposes how the ions follow a strain or a field, and directions in which it slides are pinned. That can leave one cell's modulus a fifth too high. The moduli are Voigt's averages, an upper bound. Neighbours are counted within 0.4 Å of the sum of their covalent radii but not across four-membered rings, and their means are over the atoms. The mean bond length averages each kind of bond's median. The formation energy is from the elements' crystals and molecules, whose runs had their own cutoff and k-meshes, with no correction. The electrons' responses are plain r²SCAN's. The spectrum is of independent electrons on a finer mesh, with the empty bands raised by HSE06's shift. Tauc's line is fitted where α is 100,000 to 400,000 per cm. The index is at 1550 nm, from that spectrum alone. The index leaves out the defects' absorption, below the Tauc gap or under 0.25 eV in r²SCAN. A nearly gapless cell's index can be a fifth from the others'.", "check_against_measurements": {"summary": "Against measurements on chalcogenide films and glasses, this method's mean error, and its root-mean-square error in a change, were: density 3% low and 4% (32 cases, and 1 with no value); Young's modulus 14% low and 20% (32 cases); index 7% high and 11% (18 cases); dielectric constant κ 4% high and 24% (8 cases, and 2 with no value); Tauc gap 22% low and 29% (27 cases). Over amorphous materials of all sorts, they were 1% high and 2% for 50 bond lengths, and 1% high and 13% for 53 coordination numbers. Between like materials the Tauc gap did no better than predicting no change. There were too few cases to judge dielectric constant κ. No formation energy or thermal conductivity was compared.", "properties": {"density": {"bar": "met", "least_change_taken_as_resolved": "10%"}, "Young's modulus": {"bar": "missed, with an error in a change of 20%, against a bar of 13% and 44% for predicting no change", "least_change_taken_as_resolved": "22%"}, "refractive index": {"bar": "missed, with an error in a change of 11%, against a bar of 3.5% and 22% for predicting no change", "least_change_taken_as_resolved": "13%"}, "mean bond length": {"bar": "missed, with an error in a change of 2.7% among films, against a bar of 2% and 22% for predicting no change", "least_change_taken_as_resolved": "4%"}, "mean coordination number": {"bar": "missed, with an error in a change of 13% (15% among films), against a bar of 10% and 69% for predicting no change", "least_change_taken_as_resolved": "17%"}}, "failed": {"Tauc gap, between like materials": "an error in a change of 29%, against a bar of 9% and 24% for predicting no change"}}, "atoms_in_the_cell": {"Ge": 9, "Sb": 40, "Se": 53}, "density_g_per_cm3": 5.165, "youngs_modulus_gpa": 17.781, "mean_coordination": 2.608, "mean_bond_length_angstrom": 2.628, "formation_energy_ev_per_atom": -0.134, "bulk_modulus_gpa": 16.006, "shear_modulus_gpa": 6.762, "failures": [], "structure_from_the_learned_potential": {"cubic_cell_side_angstrom": 14.488, "positions_angstrom": {"Ge": [[13.968, 12.003, 1.563], [12.353, 6.51, 4.454], [11.626, 7.376, 11.1], [5.736, 9.905, 2.535], [10.216, 1.629, 0.413], [6.441, 12.912, 10.156], [3.765, 4.913, 9.643], [5.253, 13.384, 1.687], [2.1, 0.716, 6.008]], "Sb": [[6.483, 2.265, 2.112], [3.596, 11.042, 6.67], [1.367, 4.706, 12.582], [3.293, 6.602, 5.98], [10.462, 5.583, 1.603], [10.552, 5.081, 13.209], [10.036, 12.457, 7.852], [1.924, 12.722, 13.626], [4.618, 9.769, 13.638], [6.372, 5.706, 14.322], [3.11, 14.198, 9.258], [4.945, 1.171, 13.121], [12.355, 3.486, 7.136], [12.569, 10.556, 5.969], [2.381, 0.577, 11.892], [10.093, 4.085, 9.9], [0.098, 2.377, 11.366], [10.085, 12.619, 14.127], [7.781, 4.113, 7.998], [6.031, 6.407, 4.939], [8.162, 11.052, 2.147], [8.464, 7.74, 12.889], [10.788, 8.439, 6.841], [8.32, 10.672, 5.009], [6.191, 0.359, 6.506], [9.43, 0.396, 11.352], [5.827, 9.217, 10.193], [2.355, 9.1, 4.819], [13.322, 0.716, 3.476], [0.44, 9.007, 6.926], [4.647, 2.053, 8.422], [9.403, 1.734, 5.062], [12.172, 8.414, 1.076], [0.659, 5.492, 1.723], [6.634, 5.211, 10.536], [0.03, 8.51, 13.962], [1.796, 8.492, 9.473], [13.393, 10.492, 12.175], [0.707, 4.051, 5.321], [0.52, 0.316, 8.156]], "Se": [[1.142, 10.392, 1.039], [5.001, 4.297, 1.509], [6.24, 0.768, 10.786], [1.477, 5.902, 9.622], [12.997, 6.087, 12.835], [12.284, 0.823, 5.811], [2.504, 5.102, 3.702], [1.404, 11.425, 7.929], [11.813, 5.581, 8.786], [14.183, 13.755, 14.466], [10.347, 12.381, 5.218], [3.512, 13.466, 5.303], [9.581, 3.121, 2.114], [10.569, 9.195, 12.822], [14.255, 12.76, 3.773], [4.177, 8.42, 8.2], [0.737, 2.844, 8.891], [8.382, 0.51, 13.808], [5.783, 9.063, 4.789], [9.14, 9.997, 8.121], [8.131, 6.691, 1.627], [11.757, 11.021, 1.439], [11.571, 13.665, 12.229], [6.512, 12.554, 7.824], [4.15, 0.932, 2.064], [8.605, 12.414, 11.023], [11.371, 1.968, 9.017], [7.339, 13.442, 2.795], [14.033, 6.387, 6.321], [11.558, 2.647, 13.256], [12.563, 11.936, 8.155], [10.97, 14.172, 1.559], [3.395, 2.733, 6.205], [7.272, 6.65, 7.245], [9.633, 8.517, 4.499], [8.567, 1.018, 7.443], [1.225, 3.348, 0.423], [1.234, 11.427, 11.493], [4.314, 7.895, 11.862], [3.999, 11.565, 2.537], [7.596, 3.94, 12.776], [13.65, 8.212, 3.236], [4.782, 8.146, 1.229], [4.613, 11.506, 10.812], [8.44, 7.118, 10.337], [10.155, 4.114, 5.764], [3.836, 4.016, 11.945], [7.168, 10.026, 13.086], [1.252, 1.614, 3.905], [5.5, 13.129, 13.818], [6.838, 2.842, 4.638], [13.293, 8.912, 10.133], [13.345, 4.352, 3.285]]}}, "structure_relaxed_by_dft": {"cubic_cell_side_angstrom": 14.615, "positions_angstrom": {"Ge": [[14.037, 12.228, 1.414], [12.603, 6.728, 4.529], [11.517, 7.443, 11.088], [5.916, 9.937, 2.597], [10.328, 1.579, 0.424], [6.445, 13.074, 10.466], [3.528, 4.856, 9.731], [5.396, 13.517, 1.77], [2.142, 0.706, 5.988]], "Sb": [[6.546, 2.285, 2.182], [3.728, 11.103, 6.62], [1.184, 4.63, 12.709], [3.423, 6.519, 6.194], [10.533, 5.497, 1.611], [10.668, 4.982, 13.306], [10.176, 12.57, 8.026], [1.868, 12.802, 13.397], [4.665, 9.885, 13.819], [6.322, 5.7, 14.416], [3.098, 14.218, 9.307], [4.932, 1.208, 13.29], [12.444, 3.53, 7.123], [12.697, 10.681, 6.089], [2.398, 0.622, 11.912], [10.17, 4.152, 9.915], [0.035, 2.286, 11.37], [10.354, 12.596, 14.357], [7.849, 4.2, 8.024], [6.08, 6.408, 4.955], [8.329, 11.122, 2.283], [8.316, 7.893, 13.013], [10.872, 8.527, 6.905], [8.366, 10.806, 5.163], [6.259, 0.268, 6.659], [9.547, 0.336, 11.572], [5.853, 9.474, 10.305], [2.443, 9.007, 5.009], [13.403, 0.813, 3.495], [0.491, 9.19, 7.084], [4.69, 1.938, 8.528], [9.457, 1.698, 5.121], [12.985, 7.558, 0.82], [0.531, 5.742, 1.619], [6.513, 5.324, 10.487], [0.476, 8.849, 13.929], [1.779, 8.607, 9.673], [13.365, 10.533, 12.28], [0.775, 4.218, 5.358], [0.573, 0.368, 8.17]], "Se": [[1.157, 10.572, 1.146], [4.987, 4.217, 1.44], [6.261, 0.805, 10.999], [1.345, 6.075, 9.844], [12.947, 6.088, 12.707], [12.349, 0.825, 5.844], [2.691, 5.248, 3.999], [1.513, 11.64, 7.791], [11.931, 5.631, 8.791], [14.514, 14.048, 14.566], [10.434, 12.478, 5.387], [3.546, 13.584, 5.286], [9.778, 3.041, 2.191], [10.557, 9.1, 12.923], [14.161, 12.911, 3.688], [4.211, 8.7, 8.402], [0.885, 2.878, 8.989], [8.444, 0.619, 13.956], [5.829, 9.056, 4.843], [9.256, 10.083, 8.21], [8.164, 6.516, 1.593], [12.073, 10.982, 0.906], [11.697, 13.717, 12.377], [6.494, 12.662, 8.131], [4.263, 0.914, 2.221], [8.623, 12.519, 11.257], [11.477, 2.054, 9.067], [7.542, 13.584, 2.76], [14.228, 6.505, 6.432], [11.731, 2.607, 13.426], [12.678, 12.005, 8.32], [11.197, 14.302, 1.548], [3.489, 2.659, 6.332], [7.474, 6.697, 7.158], [9.757, 8.718, 4.536], [8.638, 1.041, 7.52], [0.847, 3.403, 0.374], [0.71, 11.915, 11.243], [4.512, 7.992, 12.016], [4.206, 11.619, 2.579], [7.397, 4.005, 12.658], [13.934, 8.316, 3.189], [4.931, 8.214, 1.27], [4.581, 11.699, 11.121], [8.207, 7.322, 10.419], [10.212, 4.113, 5.802], [3.684, 4.023, 12.055], [7.213, 10.237, 13.366], [1.223, 1.689, 3.961], [5.457, 13.32, 14.007], [6.924, 2.852, 4.706], [13.36, 8.895, 10.269], [13.557, 4.522, 3.353]]}}, "run_times": ["melt and quench on a learned NEP in LAMMPS, and an anneal on PET-MAD-S 1.6, 6 runs (98 to 102 atoms): 988 to 1,044 s each on 4 vCPUs (AMD EPYC).", "r²SCAN+rVV10 relaxation in VASP, 6 runs (98 to 102 atoms): 474 to 1,891 s each on 16 vCPUs (AMD EPYC, Intel Xeon).", "r²SCAN response to a field in VASP, with no result: 7,667 s on 16 vCPUs (AMD EPYC).", "r²SCAN+rVV10 elastic constants in VASP, 6 runs (98 to 102 atoms): 730 to 1,731 s each on 16 vCPUs (AMD EPYC).", "HSE06 levels in VASP, 4 runs (98 to 102 atoms): 159 to 324 s each on 16 vCPUs (AMD EPYC, Intel Xeon).", "r²SCAN optical spectrum in VASP, 4 runs (98 to 102 atoms): 575 to 802 s each on 16 vCPUs (AMD EPYC, Intel Xeon).", "r²SCAN response to a field in VASP, 3 runs (98 to 102 atoms): 1,216 to 3,899 s each on 16 vCPUs (AMD EPYC, Intel Xeon).", "r²SCAN+rVV10 force constants in VASP, 3 runs (98 to 102 atoms): 572 to 1,058 s each on 16 vCPUs (AMD EPYC)."]}